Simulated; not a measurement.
{"series": "A molecule breaks one of a surface atom's bonds (the etchant: HF; the proton's relay: none; the atom's end groups: Cl; the atom's bonds to the solid: 3; the kind of bond: one to the solid)", "what_changes": "the surface and its site, and where an atom has unlike bonds the one that breaks", "about": "These values are gathered from the members' own records, and the series may have further members that aren't given here. A pair of members is compared in the methods that have both. The methods disagree on it if two put it in opposite orders, each by more than any stated margin, and it's otherwise too close to tell if one is within that margin. Signs are counted likewise. A percentage is null where the mean size is within the margin. Agreement between methods doesn't show that they're right.", "quantities": [{"quantity": "the barrier from the lowest earlier minimum on the surface to the saddle, in eV", "methods_and_checks": ["Plane-wave PAW DFT on slabs in the DFT code, with no zero-point terms. A learned potential proposed the structures, r²SCAN+rVV10 converged them, and any other method is a single point on those. Where 17 saddles from the same search were set against experiments, mostly for small molecules on silicon and metals, r²SCAN+rVV10's energy from the gas was off by 0.38 eV on average (70% of their mean size), and too low in 16. Against seven measured activation energies of eliminations from silanes, halodisilanes and germanes in the gas, r²SCAN+rVV10 with zero-point terms was off by 0.18 eV on average (8%), and missed our mark on the changes between like reactions (0.28 eV off, or about 100% of their mean size). On those molecules ωB97M-V (7%) and CCSD(T) (5%) met our marks. The highest step of one atom's removal didn't predict the measured activation energies of eight whole etches of Si and SiO₂, and missed our mark. Three of those, all by halogens or their atoms, had a stage for which no path to a stable product was found, and the other five were off by 0.8 eV on average (about 80%). RPBE has no dispersion term, so can put a state that dispersion binds, as it does a large adsorbed molecule, far too high. The methods' agreement is therefore also counted without it."], "members": [{"member": "Ge(111), with one H on each top Ge atom; site 1; (*Ge)₃GeCl; bond to *Ge (a back bond)", "r²SCAN+rVV10": 2.15, "HSE06-D3(BJ)": 2.39, "rev-vdW-DF2": 2.11, "RPBE": 2.34, "ωB97M-V": 2.39}, {"member": "Si(111), with one Cl on each top Si atom; site 1; (*Si)₃SiCl; bond to *Si (a back bond)", "note": "Its own record lists a doubt.", "r²SCAN+rVV10": 2.25, "HSE06-D3(BJ)": 2.51, "rev-vdW-DF2": 2.19, "RPBE": 2.65, "ωB97M-V": 2.54}], "agreement": {"margin": 0.03, "all methods but RPBE": {"on_each_member's_sign": {"agree": 2, "disagree": 0}, "on_each_pair's_order": {"agree": 1, "disagree": 0}}, "all methods": {"on_each_member's_sign": {"agree": 2, "disagree": 0}, "on_each_pair's_order": {"agree": 1, "disagree": 0}}, "HSE06-D3(BJ) against r²SCAN+rVV10": {"on_each_member's_sign": {"agree": 2, "disagree": 0}, "on_each_pair's_order": {"agree": 1, "disagree": 0}, "mean_difference": 0.25, "mean_absolute_difference_as_percent_of_the_mean_size": 11.4, "mean_absolute_difference_in_changes_between_members_as_percent_of_their_mean_size": 20.0}, "rev-vdW-DF2 against r²SCAN+rVV10": {"on_each_member's_sign": {"agree": 2, "disagree": 0}, "on_each_pair's_order": {"agree": 1, "disagree": 0}, "mean_difference": -0.05, "mean_absolute_difference_as_percent_of_the_mean_size": 2.3, "mean_absolute_difference_in_changes_between_members_as_percent_of_their_mean_size": 20.0}, "ωB97M-V against r²SCAN+rVV10": {"on_each_member's_sign": {"agree": 2, "disagree": 0}, "on_each_pair's_order": {"agree": 1, "disagree": 0}, "mean_difference": 0.265, "mean_absolute_difference_as_percent_of_the_mean_size": 12.0, "mean_absolute_difference_in_changes_between_members_as_percent_of_their_mean_size": 50.0}, "RPBE against r²SCAN+rVV10": {"on_each_member's_sign": {"agree": 2, "disagree": 0}, "on_each_pair's_order": {"agree": 1, "disagree": 0}, "mean_difference": 0.295, "mean_absolute_difference_as_percent_of_the_mean_size": 13.4, "mean_absolute_difference_in_changes_between_members_as_percent_of_their_mean_size": 210.0}}}, {"quantity": "the largest rise on the whole way from the reactants to the products, any desorption included, in eV", "methods_and_checks": ["Plane-wave PAW DFT on slabs in the DFT code, with no zero-point terms. A learned potential proposed the structures, r²SCAN+rVV10 converged them, and any other method is a single point on those. Where 17 saddles from the same search were set against experiments, mostly for small molecules on silicon and metals, r²SCAN+rVV10's energy from the gas was off by 0.38 eV on average (70% of their mean size), and too low in 16. Against seven measured activation energies of eliminations from silanes, halodisilanes and germanes in the gas, r²SCAN+rVV10 with zero-point terms was off by 0.18 eV on average (8%), and missed our mark on the changes between like reactions (0.28 eV off, or about 100% of their mean size). On those molecules ωB97M-V (7%) and CCSD(T) (5%) met our marks. The highest step of one atom's removal didn't predict the measured activation energies of eight whole etches of Si and SiO₂, and missed our mark. Three of those, all by halogens or their atoms, had a stage for which no path to a stable product was found, and the other five were off by 0.8 eV on average (about 80%). RPBE has no dispersion term, so can put a state that dispersion binds, as it does a large adsorbed molecule, far too high. The methods' agreement is therefore also counted without it."], "members": [{"member": "Ge(111), with one H on each top Ge atom; site 1; (*Ge)₃GeCl; bond to *Ge (a back bond)", "r²SCAN+rVV10": 2.15, "HSE06-D3(BJ)": 2.39, "rev-vdW-DF2": 2.11, "RPBE": 2.34, "ωB97M-V": 2.39}, {"member": "Si(111), with one Cl on each top Si atom; site 1; (*Si)₃SiCl; bond to *Si (a back bond)", "note": "Its own record lists a doubt.", "r²SCAN+rVV10": 2.25, "HSE06-D3(BJ)": 2.51, "rev-vdW-DF2": 2.19, "RPBE": 2.65, "ωB97M-V": 2.54}], "agreement": {"margin": 0.03, "all methods but RPBE": {"on_each_member's_sign": {"agree": 2, "disagree": 0}, "on_each_pair's_order": {"agree": 1, "disagree": 0}}, "all methods": {"on_each_member's_sign": {"agree": 2, "disagree": 0}, "on_each_pair's_order": {"agree": 1, "disagree": 0}}, "HSE06-D3(BJ) against r²SCAN+rVV10": {"on_each_member's_sign": {"agree": 2, "disagree": 0}, "on_each_pair's_order": {"agree": 1, "disagree": 0}, "mean_difference": 0.25, "mean_absolute_difference_as_percent_of_the_mean_size": 11.4, "mean_absolute_difference_in_changes_between_members_as_percent_of_their_mean_size": 20.0}, "rev-vdW-DF2 against r²SCAN+rVV10": {"on_each_member's_sign": {"agree": 2, "disagree": 0}, "on_each_pair's_order": {"agree": 1, "disagree": 0}, "mean_difference": -0.05, "mean_absolute_difference_as_percent_of_the_mean_size": 2.3, "mean_absolute_difference_in_changes_between_members_as_percent_of_their_mean_size": 20.0}, "ωB97M-V against r²SCAN+rVV10": {"on_each_member's_sign": {"agree": 2, "disagree": 0}, "on_each_pair's_order": {"agree": 1, "disagree": 0}, "mean_difference": 0.265, "mean_absolute_difference_as_percent_of_the_mean_size": 12.0, "mean_absolute_difference_in_changes_between_members_as_percent_of_their_mean_size": 50.0}, "RPBE against r²SCAN+rVV10": {"on_each_member's_sign": {"agree": 2, "disagree": 0}, "on_each_pair's_order": {"agree": 1, "disagree": 0}, "mean_difference": 0.295, "mean_absolute_difference_as_percent_of_the_mean_size": 13.4, "mean_absolute_difference_in_changes_between_members_as_percent_of_their_mean_size": 210.0}}}, {"quantity": "the saddle's energy from the gas, in eV", "methods_and_checks": ["Plane-wave PAW DFT on slabs in the DFT code, with no zero-point terms. A learned potential proposed the structures, r²SCAN+rVV10 converged them, and any other method is a single point on those. Where 17 saddles from the same search were set against experiments, mostly for small molecules on silicon and metals, r²SCAN+rVV10's energy from the gas was off by 0.38 eV on average (70% of their mean size), and too low in 16. Against seven measured activation energies of eliminations from silanes, halodisilanes and germanes in the gas, r²SCAN+rVV10 with zero-point terms was off by 0.18 eV on average (8%), and missed our mark on the changes between like reactions (0.28 eV off, or about 100% of their mean size). On those molecules ωB97M-V (7%) and CCSD(T) (5%) met our marks. The highest step of one atom's removal didn't predict the measured activation energies of eight whole etches of Si and SiO₂, and missed our mark. Three of those, all by halogens or their atoms, had a stage for which no path to a stable product was found, and the other five were off by 0.8 eV on average (about 80%). RPBE has no dispersion term, so can put a state that dispersion binds, as it does a large adsorbed molecule, far too high. The methods' agreement is therefore also counted without it."], "members": [{"member": "Ge(111), with one H on each top Ge atom; site 1; (*Ge)₃GeCl; bond to *Ge (a back bond)", "r²SCAN+rVV10": 1.85, "HSE06-D3(BJ)": 2.11, "rev-vdW-DF2": 1.82, "RPBE": 2.25, "ωB97M-V": 2.12}, {"member": "Si(111), with one Cl on each top Si atom; site 1; (*Si)₃SiCl; bond to *Si (a back bond)", "note": "Its own record lists a doubt.", "r²SCAN+rVV10": 2.08, "HSE06-D3(BJ)": 2.38, "rev-vdW-DF2": 2.06, "RPBE": 2.66, "ωB97M-V": 2.4}], "agreement": {"margin": 0.03, "all methods but RPBE": {"on_each_member's_sign": {"agree": 2, "disagree": 0}, "on_each_pair's_order": {"agree": 1, "disagree": 0}}, "all methods": {"on_each_member's_sign": {"agree": 2, "disagree": 0}, "on_each_pair's_order": {"agree": 1, "disagree": 0}}, "HSE06-D3(BJ) against r²SCAN+rVV10": {"on_each_member's_sign": {"agree": 2, "disagree": 0}, "on_each_pair's_order": {"agree": 1, "disagree": 0}, "mean_difference": 0.28, "mean_absolute_difference_as_percent_of_the_mean_size": 14.2, "mean_absolute_difference_in_changes_between_members_as_percent_of_their_mean_size": 17.4}, "rev-vdW-DF2 against r²SCAN+rVV10": {"on_each_member's_sign": {"agree": 2, "disagree": 0}, "on_each_pair's_order": {"agree": 1, "disagree": 0}, "mean_difference": -0.025, "mean_absolute_difference_as_percent_of_the_mean_size": 1.3, "mean_absolute_difference_in_changes_between_members_as_percent_of_their_mean_size": 4.3}, "ωB97M-V against r²SCAN+rVV10": {"on_each_member's_sign": {"agree": 2, "disagree": 0}, "on_each_pair's_order": {"agree": 1, "disagree": 0}, "mean_difference": 0.295, "mean_absolute_difference_as_percent_of_the_mean_size": 15.0, "mean_absolute_difference_in_changes_between_members_as_percent_of_their_mean_size": 21.7}, "RPBE against r²SCAN+rVV10": {"on_each_member's_sign": {"agree": 2, "disagree": 0}, "on_each_pair's_order": {"agree": 1, "disagree": 0}, "mean_difference": 0.49, "mean_absolute_difference_as_percent_of_the_mean_size": 24.9, "mean_absolute_difference_in_changes_between_members_as_percent_of_their_mean_size": 78.3}}}, {"quantity": "the adsorption energy, in eV", "methods_and_checks": ["Plane-wave PAW DFT on slabs in the DFT code, with no zero-point terms. A learned potential proposed the structures, r²SCAN+rVV10 converged them, and any other method is a single point on those. Where 17 saddles from the same search were set against experiments, mostly for small molecules on silicon and metals, r²SCAN+rVV10's energy from the gas was off by 0.38 eV on average (70% of their mean size), and too low in 16. Against seven measured activation energies of eliminations from silanes, halodisilanes and germanes in the gas, r²SCAN+rVV10 with zero-point terms was off by 0.18 eV on average (8%), and missed our mark on the changes between like reactions (0.28 eV off, or about 100% of their mean size). On those molecules ωB97M-V (7%) and CCSD(T) (5%) met our marks. The highest step of one atom's removal didn't predict the measured activation energies of eight whole etches of Si and SiO₂, and missed our mark. Three of those, all by halogens or their atoms, had a stage for which no path to a stable product was found, and the other five were off by 0.8 eV on average (about 80%). RPBE has no dispersion term, so can put a state that dispersion binds, as it does a large adsorbed molecule, far too high. The methods' agreement is therefore also counted without it."], "members": [{"member": "Ge(111), with one H on each top Ge atom; site 1; (*Ge)₃GeCl; bond to *Ge (a back bond)", "r²SCAN+rVV10": -0.31, "HSE06-D3(BJ)": -0.28, "rev-vdW-DF2": -0.28, "RPBE": -0.09, "ωB97M-V": -0.27}, {"member": "Si(111), with one Cl on each top Si atom; site 1; (*Si)₃SiCl; bond to *Si (a back bond)", "note": "Its own record lists a doubt.", "r²SCAN+rVV10": -0.17, "HSE06-D3(BJ)": -0.13, "rev-vdW-DF2": -0.13, "RPBE": 0.01, "ωB97M-V": -0.14}], "agreement": {"margin": 0.03, "all methods but RPBE": {"on_each_member's_sign": {"agree": 2, "disagree": 0}, "on_each_pair's_order": {"agree": 1, "disagree": 0}}, "all methods": {"on_each_member's_sign": {"agree": 1, "disagree": 0, "too_close_to_tell": 1}, "on_each_pair's_order": {"agree": 1, "disagree": 0}}, "HSE06-D3(BJ) against r²SCAN+rVV10": {"on_each_member's_sign": {"agree": 2, "disagree": 0}, "on_each_pair's_order": {"agree": 1, "disagree": 0}, "mean_difference": 0.035, "mean_absolute_difference_as_percent_of_the_mean_size": 14.6, "mean_absolute_difference_in_changes_between_members_as_percent_of_their_mean_size": 7.1}, "rev-vdW-DF2 against r²SCAN+rVV10": {"on_each_member's_sign": {"agree": 2, "disagree": 0}, "on_each_pair's_order": {"agree": 1, "disagree": 0}, "mean_difference": 0.035, "mean_absolute_difference_as_percent_of_the_mean_size": 14.6, "mean_absolute_difference_in_changes_between_members_as_percent_of_their_mean_size": 7.1}, "ωB97M-V against r²SCAN+rVV10": {"on_each_member's_sign": {"agree": 2, "disagree": 0}, "on_each_pair's_order": {"agree": 1, "disagree": 0}, "mean_difference": 0.035, "mean_absolute_difference_as_percent_of_the_mean_size": 14.6, "mean_absolute_difference_in_changes_between_members_as_percent_of_their_mean_size": 7.1}, "RPBE against r²SCAN+rVV10": {"on_each_member's_sign": {"agree": 1, "disagree": 0, "too_close_to_tell": 1}, "on_each_pair's_order": {"agree": 1, "disagree": 0}, "mean_difference": 0.2, "mean_absolute_difference_as_percent_of_the_mean_size": 83.3, "mean_absolute_difference_in_changes_between_members_as_percent_of_their_mean_size": 28.6}}}, {"quantity": "the reaction energy, in eV", "methods_and_checks": ["Plane-wave PAW DFT on slabs in the DFT code, with no zero-point terms. A learned potential proposed the structures, r²SCAN+rVV10 converged them, and any other method is a single point on those. Where 17 saddles from the same search were set against experiments, mostly for small molecules on silicon and metals, r²SCAN+rVV10's energy from the gas was off by 0.38 eV on average (70% of their mean size), and too low in 16. Against seven measured activation energies of eliminations from silanes, halodisilanes and germanes in the gas, r²SCAN+rVV10 with zero-point terms was off by 0.18 eV on average (8%), and missed our mark on the changes between like reactions (0.28 eV off, or about 100% of their mean size). On those molecules ωB97M-V (7%) and CCSD(T) (5%) met our marks. The highest step of one atom's removal didn't predict the measured activation energies of eight whole etches of Si and SiO₂, and missed our mark. Three of those, all by halogens or their atoms, had a stage for which no path to a stable product was found, and the other five were off by 0.8 eV on average (about 80%). RPBE has no dispersion term, so can put a state that dispersion binds, as it does a large adsorbed molecule, far too high. The methods' agreement is therefore also counted without it."], "members": [{"member": "Ge(111), with one H on each top Ge atom; site 1; (*Ge)₃GeCl; bond to *Ge (a back bond)", "note": "It's to the lowest product found, which is at another bond or site than the path. The path's own is +0.50 eV in r²SCAN+rVV10. ", "r²SCAN+rVV10": 0.44, "HSE06-D3(BJ)": 0.67, "rev-vdW-DF2": 0.56, "RPBE": 0.98, "ωB97M-V": 0.48}, {"member": "Si(111), with one Cl on each top Si atom; site 1; (*Si)₃SiCl; bond to *Si (a back bond)", "note": "Its own record lists a doubt. It's to the lowest product found. The path's own is +0.16 eV in r²SCAN+rVV10. ", "r²SCAN+rVV10": 0.05, "HSE06-D3(BJ)": 0.29, "rev-vdW-DF2": 0.19, "RPBE": 0.87, "ωB97M-V": 0.01}], "agreement": {"margin": 0.03, "all methods but RPBE": {"on_each_member's_sign": {"agree": 1, "disagree": 0, "too_close_to_tell": 1}, "on_each_pair's_order": {"agree": 1, "disagree": 0}}, "all methods": {"on_each_member's_sign": {"agree": 1, "disagree": 0, "too_close_to_tell": 1}, "on_each_pair's_order": {"agree": 1, "disagree": 0}}, "HSE06-D3(BJ) against r²SCAN+rVV10": {"on_each_member's_sign": {"agree": 2, "disagree": 0}, "on_each_pair's_order": {"agree": 1, "disagree": 0}, "mean_difference": 0.235, "mean_absolute_difference_as_percent_of_the_mean_size": 95.9, "mean_absolute_difference_in_changes_between_members_as_percent_of_their_mean_size": 2.6}, "rev-vdW-DF2 against r²SCAN+rVV10": {"on_each_member's_sign": {"agree": 2, "disagree": 0}, "on_each_pair's_order": {"agree": 1, "disagree": 0}, "mean_difference": 0.13, "mean_absolute_difference_as_percent_of_the_mean_size": 53.1, "mean_absolute_difference_in_changes_between_members_as_percent_of_their_mean_size": 5.1}, "ωB97M-V against r²SCAN+rVV10": {"on_each_member's_sign": {"agree": 1, "disagree": 0, "too_close_to_tell": 1}, "on_each_pair's_order": {"agree": 1, "disagree": 0}, "mean_difference": 0.0, "mean_absolute_difference_as_percent_of_the_mean_size": 16.3, "mean_absolute_difference_in_changes_between_members_as_percent_of_their_mean_size": 20.5}, "RPBE against r²SCAN+rVV10": {"on_each_member's_sign": {"agree": 2, "disagree": 0}, "on_each_pair's_order": {"agree": 1, "disagree": 0}, "mean_difference": 0.68, "mean_absolute_difference_as_percent_of_the_mean_size": 277.6, "mean_absolute_difference_in_changes_between_members_as_percent_of_their_mean_size": 71.8}}}]}